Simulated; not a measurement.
{"formula": "Rb2LiYCl6", "space_group": "Fm-3m", "property": "effective masses", "method": {"name": "r²SCAN+rVV10 without spin–orbit coupling or phonons, as the bare bands' conductivity masses, averaged over each edge's carriers at 300 K", "program": "The DFT code and BoltzTraP2 26.3.1", "known_error": "In our tests against HSE06 with spin–orbit coupling, r²SCAN's mean masses were 8% off for the electrons of 12 semiconductors and 13% off for the holes of nine, which were mostly too light."}, "notes": ["The distance to the next band is the least at one k-point, among the states within 0.1 eV of the edge.", "Spin–orbit coupling splits a degenerate valence top, and in our tests on nine cubic crystals made the holes' density-of-states mass 1.8 times lighter.", "The remaining notes are on the crystal's structure and ground state.", "The gap of a halide in r²SCAN+rVV10 is typically 25 to 35% too narrow, by our tests."], "structure": {"cell": {"a": 10.249}, "sites": [["Rb", "8c", 0.25, 0.25, 0.25], ["Li", "4a", 0, 0, 0], ["Y", "4b", 0.5, 0.5, 0.5], ["Cl", "24e", 0.2455, 0, 0]], "relaxed_in": "r²SCAN+rVV10", "starting_structure": "a calculated one from the Materials Project"}, "values": {"electron_mass_mₑ": 1.8, "electron_density_of_states_mass_mₑ": 3.9, "effective_density_of_conduction_states_at_300_K_per_cm3": 2e+20, "conduction_bottom_at": "Γ", "distance_to_the_next_conduction_band_eV": 0.0, "hole_mass_mₑ": 2.0, "hole_density_of_states_mass_mₑ": 7.8, "effective_density_of_valence_states_at_300_K_per_cm3": 5.5e+20, "valence_top_at": "Γ", "distance_to_the_next_valence_band_eV": 0.0}, "ground_state": {"method": "r²SCAN+rVV10", "program": "dft", "energy_above_hull_meV_per_atom": 2, "magnetic_order": "none"}, "notes_on_the_results": {"notes": ["Three bands meet at the conduction bottom, to within 5 meV.", "Three bands meet at the valence top, to within 5 meV."]}, "run_times": {"this_property": ["r²SCAN+rVV10 single point with band energies, 3 runs (10 atoms, 4×4×4 k-mesh): from 9 s (bands at 1 k-point) to 13 s (bands at 16 k-points) on 4 vCPUs (Intel Xeon), summing to 33 s.", "r²SCAN+rVV10 single point with band energies, 4 runs (10 atoms, 4×4×4 k-mesh): from 7 s (bands at 159 k-points) to 20 s (bands at 320 k-points) on 16 vCPUs, summing to 50 s.", "BoltzTraP2, band interpolation and Boltzmann transport (10 atoms, 9 bands, 248 irreducible k-points): 12 s on 4 vCPUs (AMD EPYC).", "Together these used 16 vCPU-minutes."]}}